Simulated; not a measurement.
{"formula": "YPt7", "space_group": "Fm-3m", "property": "optical response and colour of a metal", "method": {"name": "r²SCAN", "program": "dft", "known_error": "In our tests on 21 metals, its reflectance near 633 nm missed the measured one by 4 percentage points in the median, but by 19 to 28 in copper, TiN and AuAl₂, and in an earlier test by 38 in VN."}, "notes": ["The spectrum is that of independent particles, without local fields or spin–orbit coupling. The free electrons' damping isn't calculated, but taken as 0.1 eV. The transitions between bands are smeared by 0.1 eV, and their lifetimes, which would smooth peaks and dips, are left out.", "A reflectance is a flat surface's at normal incidence, and the colour is that of its mirror reflection in daylight. They and ε are means over polarisations. The film is free-standing and has that mean ε, and the sunlight is AM1.5G. The sphere is far smaller than the wavelength, and a value for a range is a mean over photon energy. The dip is the lowest clear local minimum from 390 to 750 nm, and its place is only rough.", "The lowest plasmon is taken as the first energy at which ε₁ rises through zero with an ε₂ under 2, or under 5 if that zero is sharp. The strongest peak of energy loss can lie far higher. Over 8 eV ε₁ often grazes zero, so the plasmon can be many eV wide, and another zero could have counted. Its energy hasn't been tested against measurement."], "structure": {"cell": {"a": 8.035}, "sites": [["Y", "4a", 0, 0, 0], ["Pt", "4b", 0.5, 0.5, 0.5], ["Pt", "24d", 0, 0.25, 0.25]], "relaxed_in": "r²SCAN", "starting_structure": "a calculated one from the Alexandria database"}, "values": {"unscreened_plasma_energy_of_free_electrons_eV": 5.76, "lowest_plasmon_eV": 22.66, "interband_onset_eV": null, "reflectance_percent": {"450 nm": 51, "550 nm": 62, "633 nm": 68, "650 nm": 71}, "permittivity_at_633_nm": {"ε1": -11, "ε2": 13}, "dip_in_reflectance": {"wavelength_nm": 420, "reflectance_percent": 48}, "interband_ε2": {"0.5 eV": 181, "0.75 eV": 78, "1 eV": 39, "1.25 eV": 27, "1.5 eV": 21, "2 eV": 13, "3 eV": 13, "5 eV": 7.9}, "plasmonic_quality_−ε1/ε2_at_633_nm": 0.84, "colour_CIELAB": {"L*": 83, "a*": 0, "b*": 10, "C*": 10}, "sunlight_absorbed_by_an_opaque_piece_percent": 28, "daylight_through_a_10_nm_film_percent": 29, "absorption_of_a_small_sphere_in_water_um2_per_um3": {"400 to 700 nm": 19, "700 to 1350 nm": 2.8}, "mean_interband_ε2_from_800_to_2500_nm": 57}, "ground_state": {"method": "r²SCAN", "program": "dft", "energy_above_hull_meV_per_atom": 53, "magnetic_order": "none"}, "notes_on_the_results": {"notes": ["The mean ε₁ first rises through zero at 4.13 eV, but with an ε₂ of 7.6 that is too damped to count as a plasmon. The lowest zero that is sharp, or has little loss, is the plasmon at 22.66 eV.", "Up to 8 eV, the mean ε₂ of the transitions between bands has local peaks of 15 at 3.1 eV and 9.2 at 6.2 eV. It is already over 1 at 0.3 eV, the lowest energy that is looked at, so no onset is given. A clear window, in which it stays under 1 just above the plasmon, is looked for only where the plasmon lies under 5 eV.", "Between 0.5 and 5 eV, a small sphere of it in water absorbs with its most prominent peak at 4.68 eV, where its cross-section for each volume is 56 μm² per μm³ and ε is −0.04 + 7.3i. The sphere's plasmon needs ε₁ near −3.5 and a small ε₂."]}, "run_times": {"this_property": ["r²SCAN single point with independent-particle optics (8 atoms, 8×8×8 k-mesh, 151 bands, k·p interpolation between the k-points): 65 s on 4 vCPUs (Intel Xeon)."]}}